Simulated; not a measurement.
{"formula": "HgBiSb", "space_group": "I4mm", "property": "Bader charges", "method": {"name": "r²SCAN+rVV10, with Bader's analysis of the density", "program": "our DFT code", "known_error": "In our tests on over 100 crystals, our DFT code's and VASP's mean charges of an element differed by 0.01 e in the median, and by about 0.3 e at most, in perchlorates, where our DFT code's match a calculation with all the electrons."}, "notes": ["A Bader charge is not an oxidation state: in a salt it's usually smaller, and in an alloy it also counts how the atoms share the space.", "Our own script averages the atoms' charges, and gives any maximum of the density on a bond between two like atoms of a non-metal or metalloid to those atoms.", "Electrons between the atoms, as in an electride, count as an atom's unless the density has a maximum there.", "The values leave out spin–orbit coupling."], "structure": {"cell": {"a": 3.163, "c": 18.144}, "sites": [["Hg", "2a", 0, 0, 0], ["Bi", "2a", 0, 0, 0.1766], ["Sb", "2a", 0, 0, 0.3424]], "relaxed_in": "r²SCAN+rVV10", "starting_structure": "a calculated one from the Alexandria database"}, "values": {"mean_charges_e": {"Hg": -0.04, "Bi": 0.08, "Sb": -0.04}, "mean_basin_volumes_Å3": {"Hg": 29.0, "Bi": 31.6, "Sb": 30.1}}, "ground_state": {"method": "r²SCAN+rVV10", "program": "our DFT code", "energy_above_hull_meV_per_atom": 101, "magnetic_order": "none"}, "run_times": {"this_property": ["Our DFT code, r²SCAN+rVV10 single point with Bader charges (3 atoms, 2,700 k-points): 26 s on 4 vCPUs (AMD EPYC)."]}}